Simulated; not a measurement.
{"formula": "Na2Cr3Te2Se4", "space_group": "C2/m", "property": "orbital make-up of the electronic states", "method": {"name": "r²SCAN, with Löwdin's projections of the states", "program": "our DFT code", "known_error": "In our tests on 61 crystals, our DFT code and VASP agreed within 0.05 eV on a centre and 1 point on a share nine times in ten, but another choice of orbitals often changes a share by 10 to 60% of itself, and typically moves a centre by 0.1 eV, or by 0.3 for an early metal's d and 0.7 for a metal's p."}, "notes": ["Our DFT code projects the states on free atoms' orbitals, made orthogonal by Löwdin's method, and our own script averages over energy, so counts and shares are approximate.", "A shell's centre is the mean energy of the middle 80% of its filled states, over all its element's atoms, and its marks are the means around their 10% and 90% points. Its count includes its share of the bonds, so a formally empty shell has one too.", "Energies are from the Fermi level, and states are counted down to −17 eV. A shell may have gaps between its marks, so its centre is a mean and needn't be a level. Weight in a distant band can pull a mark far out, and the centre too.", "Densities of states are of both spins, and are converged to about 5%, except beside narrow peaks and in dips. Those at the Fermi level are averaged over about 0.1 eV, so beside a steep edge they take in its tail.", "The rest of the states lies in shells that aren't named, such as most elements' outer s, or in no orbital, as between the atoms. Most metals' empty p shells aren't projected on, so their neighbours' counts and shares take in part of that weight.", "These states are calculated without spin–orbit coupling, which would split Se 4p and Te 5p.", "The remaining notes are on the crystal's structure and ground state.", "Without a U, r²SCAN can turn an insulating sulfide or selenide with moments into a metal, as r²SCAN did GaV₄S₈ in our tests, though most such metals had no gap in HSE06 either.", "r²SCAN can give a metal moments that are too large, or that the real one lacks, and can choose the wrong order."], "caution": "The crystal's structure or ground state is in some doubt; see the notes after the results.", "values": {"filled_shells": {"Cr 3d": {"electrons_per_atom": 4.8, "centre_eV": -1.95, "lower_mark_eV": -4.2, "upper_mark_eV": -0.8}, "Te 5s": {"electrons_per_atom": 1.8, "centre_eV": -10.68, "lower_mark_eV": -11.0, "upper_mark_eV": -8.6}, "Te 5p": {"electrons_per_atom": 4.5, "centre_eV": -2.1, "lower_mark_eV": -4.2, "upper_mark_eV": -0.6}, "Se 4p": {"electrons_per_atom": 4.7, "centre_eV": -2.7, "lower_mark_eV": -4.3, "upper_mark_eV": -0.9}}, "states_at_the_fermi_level_per_eV_per_atom": 0.25, "mean_states_per_eV_per_atom_in_ranges_from_the_fermi_level": {"−1.5 to 0 eV": 0.81, "−0.3 to 0 eV": 0.29, "0 to 0.3 eV": 0.2, "0 to 1.5 eV": 0.11}, "shares_at_the_fermi_level_percent": {"Se 4p": 40, "Te 5p": 38, "Cr 3d": 18, "the rest": 3}, "states_at_the_fermi_level_per_eV_per_atom_of_its_element": {"Cr 3d": 0.17, "Te 5s": 0.002, "Te 5p": 0.53, "Se 4p": 0.28}}, "structure": {"cell": {"a": 6.501, "b": 11.159, "c": 7.356, "beta": 102.9}, "sites": [["Na", "4g", 0, 0.1951, 0], ["Cr", "2c", 0, 0, 0.5], ["Cr", "4h", 0, 0.3266, 0.5], ["Te", "4i", 0.2819, 0, 0.2724], ["Se", "8j", 0.2186, 0.1644, 0.693]], "relaxed_in": "r²SCAN", "starting_structure": "a calculated one, made by putting other elements into a structure from the Materials Project or the Crystallography Open Database and relaxing it with the learned potential PET-OMat"}, "ground_state": {"method": "r²SCAN", "program": "our DFT code", "energy_above_hull_meV_per_atom": 42, "magnetic_order": "ferromagnetic", "kind_of_order_is_decided_in_this_method": false}, "notes_on_the_results": {"notes": ["Within 1.5 eV of the Fermi level the density of states, per eV and atom and averaged over about 0.1 eV, is highest (1.39) at −1.40 eV. It stays above half of that from −2.98 to −0.58 eV, which reaches beyond those 1.5 eV. Unaveraged, it is under 0.002, as in a gap or a very light band, from about +0.59 to +1.19 eV.", "The remaining notes are on the crystal's structure and ground state.", "The magnetic order is undecided, since the lowest states are too close to rank with confidence."]}, "run_times": {"this_property": ["Our DFT code, r²SCAN single point with density of states (11 atoms, 245 k-points, 1,296-point k-mesh for the density of states, spin-polarised): 2.3 min on 16 vCPUs (Intel Xeon)."]}}